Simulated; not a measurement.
{"formula": "Hf2RuPt5", "space_group": "Pbam", "property": "Mössbauer parameters", "of": {"nucleus": "99Ru"}, "method": {"name": "r²SCAN", "program": "dft", "known_error": "In our tests its isomer shifts missed 11 measured ones by 0.06 mm/s on average, of a range of 1.9."}, "notes": ["The parameters are for atoms at rest. Velocities are for the γ ray of 89.4 keV. The coupling is eQVzz, for the excited level's tabulated quadrupole moment Q of +231 mb (Stone, IAEA, INDC(NDS)-0833, 2021).", "The isomer shift is against Ru metal, from the density at the nucleus by a straight line that is fitted to the measured shifts of 11 sites. Four of those are complex ions, which we calculated in salts of our own choice. We haven't compared this nucleus's calculated couplings with measured ones.", "Spin–orbit coupling is left out, which can move the gradients at and beside Hf and Pt. In our tests it moved some heavy elements' by next to nothing, and Bi's in Bi₂Se₃ by over half."], "values": {"sites": {"Ru": {"isomer_shift_mm_per_s": -0.33, "quadrupole_coupling_mm_per_s": -0.22, "Vzz_1e21_V_per_m2": -2.82, "asymmetry": 0.09, "Vzz_axis": "at 90° to its shortest bond (to Hf)"}}}, "structure": {"cell": {"a": 5.659, "b": 11.319, "c": 3.957}, "sites": [["Hf", "4g", 0.2396, 0.1215, 0], ["Ru", "2b", 0, 0, 0.5], ["Pt", "2d", 0, 0.5, 0.5], ["Pt", "4g", 0.2479, 0.3765, 0], ["Pt", "4h", 0.0068, 0.7509, 0.5]], "relaxed_in": "r²SCAN", "starting_structure": "a guess, made by putting other elements into another crystal's structure, and relaxing or resizing it with learned potentials"}, "ground_state": {"method": "r²SCAN", "program": "dft", "energy_above_hull_meV_per_atom": 7, "magnetic_order": "none"}, "notes_on_the_results": {"notes": ["By Löwdin's projections, Ru's d orbitals hold 7.42 electrons, and dxy + dx²−y² − (dxz + dyz)/2 − dz² is +0.12, with z along the axis of Vzz. These counts move charge from anions to cations, so they compare only between sites with like neighbours, and to about 0.03 electron. A positive imbalance makes Vzz more positive, but uneven p orbitals, which aren't counted, often outweigh it."]}, "run_times": {"this_property": ["r²SCAN single point with electric field gradients, 2 runs (16 atoms): 26 s (324 k-points) and 52 s (704 k-points) on 16 vCPUs (Intel Xeon).", "r²SCAN single point (16 atoms, 324 k-points): 20 s on 16 vCPUs (AMD EPYC).", "Together these used 26 vCPU-minutes."]}}